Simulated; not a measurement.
{"formula": "K3Pd2H4", "space_group": "Cmcm", "property": "orbital make-up of the electronic states", "method": {"name": "r²SCAN, with Löwdin's projections of the states", "program": "our DFT code", "known_error": "In our tests on 61 crystals, our DFT code and VASP agreed within 0.05 eV on a centre and 1 point on a share nine times in ten, but another choice of orbitals often changes a share by 10 to 60% of itself, and typically moves a centre by 0.1 eV, or by 0.3 for an early metal's d and 0.7 for a metal's p."}, "notes": ["Our DFT code projects the states on free atoms' orbitals, made orthogonal by Löwdin's method, and our own script averages over energy, so counts and shares are approximate.", "A shell's centre is the mean energy of the middle 80% of its filled states, over all its element's atoms, and its marks are the means around their 10% and 90% points. Its count includes its share of the bonds, so a formally empty shell has one too.", "Energies are from the Fermi level, and states are counted down to −12 eV, or −17 for K 3p. A shell may have gaps between its marks, so its centre is a mean and needn't be a level. Weight in a distant band can pull a mark far out, and the centre too.", "Densities of states are of both spins, and are converged to about 5%, except beside narrow peaks and in dips. Those at the Fermi level are averaged over about 0.1 eV, so beside a steep edge they take in its tail.", "The empty d shell of K isn't projected on, though those of Ca, Sr and Ba are. So the other atoms' figures take in part of that weight, and can read up to about a fifth higher than they would beside one of those three."], "caution": "Some of these results are doubtful; see the notes after them.", "values": {"filled_shells": {"K 3p": {"electrons_per_atom": 6.0, "centre_eV": -16.19, "lower_mark_eV": -16.4, "upper_mark_eV": -16.1}, "Pd 4d": {"electrons_per_atom": 9.4, "centre_eV": -3.48, "lower_mark_eV": -6.0, "upper_mark_eV": -2.5}, "H 1s": {"electrons_per_atom": 1.3, "centre_eV": -5.84, "lower_mark_eV": -7.9, "upper_mark_eV": -2.5}}, "states_at_the_fermi_level_per_eV_per_atom": 0.18, "mean_states_per_eV_per_atom_in_ranges_from_the_fermi_level": {"−1.5 to 0 eV": 0.12, "−0.3 to 0 eV": 0.17, "0 to 0.3 eV": 0.19, "0 to 1.5 eV": 0.21}, "shares_at_the_fermi_level_percent": {"H 1s": 19, "Pd 4d": 14, "the rest": 67}, "states_at_the_fermi_level_per_eV_per_atom_of_its_element": {"Pd 4d": 0.11, "H 1s": 0.075}}, "structure": {"cell": {"a": 6.081, "b": 9.57, "c": 11.116}, "sites": [["K", "4c", 0, 0.3033, 0.25], ["K", "8f", 0, 0.3323, 0.5829], ["Pd", "4a", 0, 0, 0], ["Pd", "4c", 0, 0.9714, 0.25], ["H", "16h", 0.1838, 0.0315, 0.623]], "relaxed_in": "r²SCAN", "starting_structure": "a calculated one from the Open Quantum Materials Database"}, "ground_state": {"method": "r²SCAN", "program": "our DFT code", "energy_above_hull_meV_per_atom": 45, "magnetic_order": "none"}, "notes_on_the_results": {"notes": ["Within 1.5 eV of the Fermi level the density of states, per eV and atom and averaged over about 0.1 eV, is highest (0.26) at the upper end of that range. Within 1.5 eV of the Fermi level it is lowest (0.082) at the lower end of that range.", "The rest of the states lies in shells that aren't named, such as most elements' outer s, or in no orbital, as between the atoms. At the Fermi level it is so large that the named shells are a poor description. Most metals' empty p shells aren't projected on, so their neighbours' counts and shares take in part of that weight."]}, "run_times": {"this_property": ["Our DFT code, r²SCAN single point with density of states (18 atoms, 196 k-points, 1,014-point k-mesh for the density of states): 58 s on 16 vCPUs (Intel Xeon)."]}}